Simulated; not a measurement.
{"series": "Permittivity and gap: anatase TiO₂ with 2 M for Ti and 1 Mo for Ti in 16 formula units, in the lowest arrangement found, stress-free", "what_changes": "M", "about": "These values are gathered from the members' own records, and the series may have further members that aren't given here. A pair of members is compared in the methods that have both. The methods disagree on it if two put it in opposite orders, each by more than any stated margin, and it's otherwise too close to tell if one is within that margin. Signs are counted likewise. A percentage is null where the mean size is within the margin. Agreement between methods doesn't show that they're right.", "quantities": [{"quantity": "1000 over the mean static permittivity", "methods_and_checks": ["DFT in VASP at 0 K, in small ordered cells, from structures that the learned potential PET-MAD proposed. Each functional has its own relaxations. A ferroelectric cell's permittivity is that of one frozen domain. So a dopant or strain that makes it more polar can lower it here, and yet raise it at room temperature, by bringing the Curie point nearer. No such permittivity has a check against measurements. Of the checks against measurements that bear on such cells, r²SCAN+rVV10 passed 1 and missed 3, as the members' records say. It missed the check of changes with doping and alloying. A doped cell is one arrangement in one shape of cell, either of which can decide the sign of a change."]}, {"quantity": "the permittivity between fields of ±1 MV/cm along the most polarisable axis", "methods_and_checks": ["DFT in VASP at 0 K, in small ordered cells, from structures that the learned potential PET-MAD proposed. Each functional has its own relaxations. Of the checks against measurements that bear on such cells, r²SCAN+rVV10 passed none and missed 1, as the members' records say. A doped cell is one arrangement in one shape of cell, either of which can decide the sign of a change."], "agreement": {"margin": 2.0, "all methods": {"on_each_pair's_order": {"agree": 7, "disagree": 2, "too_close_to_tell": 1}}}}, {"quantity": "the gap, in eV", "methods_and_checks": ["DFT in VASP at 0 K, in small ordered cells, from structures that the learned potential PET-MAD proposed. Each functional has its own relaxations, but for the hybrids and any G₀W₀, which are on the r²SCAN+rVV10 structures. Of the checks against measurements that bear on such cells, HSE06 passed 1 and missed none, as the members' records say. A doped cell is one arrangement in one shape of cell, either of which can decide the sign of a change."], "agreement": {"margin": 0.02, "all methods": {"on_each_pair's_order": {"agree": 6, "disagree": 2, "too_close_to_tell": 2}}, "HSE06 against r²SCAN+rVV10": {"on_each_pair's_order": {"agree": 8, "disagree": 0, "too_close_to_tell": 2}, "mean_difference": 1.11, "mean_absolute_difference_as_percent_of_the_mean_size": 44.3}, "dielectric-dependent hybrid against r²SCAN+rVV10": {"on_each_pair's_order": {"agree": 8, "disagree": 0, "too_close_to_tell": 2}, "mean_difference": 1.04, "mean_absolute_difference_as_percent_of_the_mean_size": 41.3}}}]}